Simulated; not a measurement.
{"formula": "La3Pd3Bi4", "space_group": "I-43d", "property": "orbital make-up of the electronic states", "method": {"name": "r²SCAN+rVV10, with Löwdin's projections of the states", "program": "our DFT code", "known_error": "In our tests on 61 crystals, our DFT code and VASP agreed within 0.05 eV on a centre and 1 point on a share nine times in ten, but another choice of orbitals often changes a share by 10 to 60% of itself, and typically moves a centre by 0.1 eV, or by 0.3 for an early metal's d and 0.7 for a metal's p."}, "notes": ["Our DFT code projects the states on free atoms' orbitals, made orthogonal by Löwdin's method, and our own script averages over energy, so counts and shares are approximate.", "A shell's centre is the mean energy of the middle 80% of its filled states, over all its element's atoms, and its marks are the means around their 10% and 90% points. Its count includes its share of the bonds, so a formally empty shell has one too.", "Energies are from the Fermi level, and states are counted down to −12 eV, or −17 for La 5d, Bi 6s and Bi 6p. A shell may have gaps between its marks, so its centre is a mean and needn't be a level. Weight in a distant band can pull a mark far out, and the centre too.", "Densities of states are of both spins, and are converged to about 5%, except beside narrow peaks and in dips. Those at the Fermi level are averaged over about 0.1 eV, so beside a steep edge they take in its tail.", "The rest of the states lies in shells that aren't named, such as most elements' outer s, or in no orbital, as between the atoms. Most metals' empty p shells aren't projected on, so their neighbours' counts and shares take in part of that weight.", "The d shell of La is wide enough to take in part of the neighbours' states, so its weight in the filled states and at the Fermi level can be too high.", "The f shell of La is empty in the free atom, so its count is mixed in from other states, and its weight in the filled states and at the Fermi level depends much on the projection.", "These states are calculated without spin–orbit coupling, which would split Bi 6p."], "structure": {"cell": {"a": 10.164}, "sites": [["La", "12a", 0.375, 0, 0.25], ["Pd", "12b", 0.875, 0, 0.25], ["Bi", "16c", 0.0829, 0.0829, 0.0829]], "relaxed_in": "r²SCAN+rVV10", "starting_structure": "a calculated one from the Alexandria database"}, "values": {"filled_shells": {"La 5d": {"electrons_per_atom": 2.1, "centre_eV": -2.01, "lower_mark_eV": null, "upper_mark_eV": -0.2}, "La 4f": {"electrons_per_atom": 0.2, "centre_eV": -1.63, "lower_mark_eV": -4.0, "upper_mark_eV": -0.1}, "Pd 4d": {"electrons_per_atom": 9.3, "centre_eV": -2.98, "lower_mark_eV": -3.9, "upper_mark_eV": -1.6}, "Bi 6s": {"electrons_per_atom": 1.7, "centre_eV": -10.7, "lower_mark_eV": -11.2, "upper_mark_eV": -7.2}, "Bi 6p": {"electrons_per_atom": 3.4, "centre_eV": -2.25, "lower_mark_eV": -4.3, "upper_mark_eV": -0.3}}, "states_at_the_fermi_level_per_eV_per_atom": 0.7, "mean_states_per_eV_per_atom_in_ranges_from_the_fermi_level": {"−1.5 to 0 eV": 0.82, "−0.3 to 0 eV": 0.95, "0 to 0.3 eV": 0.52, "0 to 1.5 eV": 0.2}, "shares_at_the_fermi_level_percent": {"Bi 6p": 44, "La 5d": 30, "Pd 4d": 15, "La 4f": 4, "Bi 6s": 1, "the rest": 6}, "states_at_the_fermi_level_per_eV_per_atom_of_its_element": {"La 5d": 0.7, "La 4f": 0.1, "Pd 4d": 0.34, "Bi 6s": 0.019, "Bi 6p": 0.76}}, "ground_state": {"method": "r²SCAN+rVV10", "program": "our DFT code", "energy_above_hull_meV_per_atom": 16, "magnetic_order": "none"}, "notes_on_the_results": {"notes": ["Part of La 5d lies far down, among the s bands, which pull its lower mark down to −7.0 eV, so that isn't given as a value.", "Within 1.5 eV of the Fermi level the density of states, per eV and atom and averaged over about 0.1 eV, is highest (1.09) at −0.85 eV. It stays above half of that from −1.08 to −0.63 eV. Unaveraged, it is under 0.002, as in a gap or a very light band, from about +0.53 to +1.48 eV."]}, "run_times": {"this_property": ["Our DFT code, r²SCAN+rVV10 single point with density of states (20 atoms, 5×5×5 k-mesh, 9×9×9 k-mesh for the density of states): 2.4 min on 16 vCPUs (Intel Xeon)."]}}